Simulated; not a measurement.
{"formula": "GaAlSe3", "space_group": "Cmc2_1", "property": "large polarons", "method": {"name": "r²SCAN+rVV10, by Fröhlich's model and Feynman's solution of it, from the band masses, the Born charges and the vibrations at Γ, with the response to a field in r²SCAN", "program": "dft", "known_error": "In our tests on six simple semiconductors and halides, the electrons' coupling lay within 20% of the value that follows from measurements in five (listed by Devreese, arXiv:cond-mat/0004497) and was half of it in CuCl (whose measured phonon we took from memory), and holes, edges of d or f bands and compounds of Pb, Bi or Po weren't tested."}, "notes": ["Spin–orbit coupling is left out. Where an edge is made of the levels of Se, other than s levels, it can change that carrier's mass severalfold, and the other values change with the mass.", "Masses are in electron masses, at the polar phonons' energy from each band edge, and α is the Fröhlich coupling. The model leaves out short-range forces, which can trap a carrier whatever its α.", "Here k is in the reciprocal vectors of the cell that is given.", "The remaining notes are on the crystal's structure and ground state.", "The gap in r²SCAN+rVV10 is typically 20 to 30% too narrow, by our tests."], "values": {"electron_frohlich_coupling": 0.657, "electron_polaron_binding_meV": 26, "electron_polaron_mass_m_e": 0.46, "hole_frohlich_coupling": 1.23, "hole_polaron_binding_meV": 49, "hole_polaron_mass_m_e": 1.4, "mean_longitudinal_polar_phonon_meV": 39}, "structure": {"cell": {"a": 3.782, "b": 19.548, "c": 6.189}, "sites": [["Ga", "4a", 0, 0.1206, 0], ["Al", "4a", 0, 0.3308, 0.0625], ["Se", "4a", 0, 0.1083, 0.3783], ["Se", "4a", 0, 0.2276, 0.7962], ["Se", "4a", 0, 0.4335, 0.3305]], "relaxed_in": "r²SCAN+rVV10", "starting_structure": "a calculated one from the Alexandria database"}, "ground_state": {"method": "r²SCAN+rVV10", "program": "dft", "energy_above_hull_meV_per_atom": 15, "magnetic_order": "none"}, "notes_on_the_results": {"notes": ["ε∞ is 6.80 and ε₀ is 10.9, and 1/ε∞ − 1/ε₀, as a mean over directions, is 0.0534. The longitudinal polar modes that screen most lie between 30 and 43 meV.", "Electrons, at a point near k = (0, 1, 0.28): the conductivity mass is 0.40, and α uses ⟨√m⟩² = 0.44. Summed over the polar modes, α is 0.66, and with a mean phonon of 39 meV the length √(ħ/2mω) is 15.0 Å. The polaron is bound by 25.6 meV, and its mass is 0.46. With the band's anisotropy, the coupling adds to the polaron's mass, to first order, as α = 0.76 would in a round band. By direction and band, the masses run from about 0.27 to 1.4 or more, so one mass stands for them only roughly. Another valley at a point near k = (0.31, 1, 0), 0.10 eV further from the gap, is left out.", "Holes, at Γ: the conductivity mass is 1.0, and α uses ⟨√m⟩² = 1.4. Summed over the polar modes, α is 1.23, and with a mean phonon of 39 meV the length √(ħ/2mω) is 8.3 Å. The polaron is bound by 48.5 meV, and its mass is 1.4. With the band's anisotropy, the coupling adds to the polaron's mass, to first order, as α = 1.79 would in a round band. By direction and band, the masses run from about 0.23 to 5.1 or more, so one mass stands for them only roughly. The band is no ellipsoid, and by a rough estimate its warping could change the polaron's mass by a tenth to a fifth.", "Each band within 0.12 eV of an edge is calculated out to 0.4 Å⁻¹ from it, and interpolated smoothly between the calculated directions. The conductivity mass is from the carriers' mean squared speed in those bands, by Boltzmann's weights. Their kT is set to two fifths of the phonons' energy, so that a parabolic band's current would be carried at that energy.", "For the coupling and the range of masses, a band is taken as a parabola in each direction, which understates α and the polaron's mass where it flattens further out. Where it doesn't reach the phonons' energy, the parabola is fitted where it comes nearest to that, and is rough. In the coupling, a split-off band counts by its Boltzmann factor at 300 K, or is left out if it's over 0.04 eV away and flat in some direction. A polaron's mass is the conductivity mass times the factor that Feynman's whole solution gives for the ellipsoid that best fits its band."]}, "run_times": {"this_property": ["r²SCAN+rVV10 finite-difference Γ-point phonons with their ground state (10 atoms, 60 k-points): 1.8 min on 16 vCPUs (Intel Xeon).", "r²SCAN DFPT permittivity and Born charges with their ground state (10 atoms, 60 k-points, further k-points of its own for the field's response): 19 s on 16 vCPUs (AMD EPYC).", "r²SCAN+rVV10 single point with band energies (10 atoms, 40 k-points, bands at 106 k-points): 10 s on 16 vCPUs (Intel Xeon).", "r²SCAN+rVV10 single point with band energies, 5 runs (10 atoms, 40 k-points): from 11 s (bands at 1 k-point) to 40 s (bands at 56 k-points) on 4 vCPUs (Intel Xeon), summing to 1.8 min.", "r²SCAN+rVV10 single point with band energies (10 atoms, 40 k-points, bands at 169 k-points): 90 s on 4 vCPUs (Intel Xeon).", "Together these used 50 vCPU-minutes."]}}